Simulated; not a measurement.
{"formula": "C3N3Cl3", "space_group": "C2/c", "property": "spin–orbit splittings at the band edges", "method": {"name": "r²SCAN with spin–orbit coupling", "program": "dft", "known_error": "In our tests on 11 semiconductors with no atom heavier than tellurium, r²SCAN's split-off energies were typically 5% under the measured ones (in Carrier and Wei, arXiv:cond-mat/0403409), while its gaps are usually too narrow, and its spin splittings have had only one test against measurement (Sakano et al., arXiv:1205.3005)."}, "notes": ["The bands, and so the gap, were made self-consistent with spin–orbit coupling, with no atom moved.", "The crystal has an inversion, which with time reversal keeps every level twofold, so no band's spins are split.", "Coordinates of k are in the reciprocal axes of the conventional cell.", "The remaining notes are on the crystal's structure and ground state.", "In a crystal of molecules, the gap in r²SCAN+rVV10 was typically 35 to 45% narrower than by G₀W₀ in our tests."], "values": {"r²SCAN_gap_without_the_coupling_eV": 4.04, "r²SCAN_gap_with_the_coupling_eV": 4.04, "valence_top_at": "Γ", "conduction_bottom_at": "zone-boundary point k = (0.5, 0.5, 0)", "valence_spin_splitting_meV": 0, "valence_spin_splitting_coefficient_α_eV_Å": 0, "conduction_spin_splitting_meV": 0, "conduction_spin_splitting_coefficient_α_eV_Å": 0}, "structure": {"cell": {"a": 12.795, "b": 7.375, "c": 7.32, "beta": 120.1}, "sites": [["C", "4e", 0, 0.1561, 0.25], ["C", "8f", 0.0899, 0.4162, 0.2615], ["N", "4e", 0, 0.5151, 0.25], ["N", "8f", 0.0958, 0.2368, 0.2613], ["Cl", "4e", 0, 0.9245, 0.25], ["Cl", "8f", 0.2094, 0.4671, 0.7768]], "relaxed_in": "r²SCAN+rVV10", "starting_structure": "a calculated one from the Materials Project"}, "ground_state": {"method": "r²SCAN+rVV10", "program": "dft", "energy_above_hull_meV_per_atom": 103, "magnetic_order": "none"}, "notes_on_the_results": {"notes": ["Without the coupling, neither edge is a threefold level that lies clear of the other bands, so no split-off energy is given."]}, "run_times": {"this_property": ["r²SCAN single point (18 atoms, 30 k-points): 7 s on 4 vCPUs (AMD EPYC).", "r²SCAN single point (18 atoms, 5×5×5 k-mesh): 8 s on 16 vCPUs (AMD EPYC).", "r²SCAN single point with band energies, 2 runs (18 atoms, 30 k-points): 6 s (bands at 37 k-points) and 9 s (bands at 85 k-points) on 16 vCPUs (AMD EPYC).", "r²SCAN single point with band energies (18 atoms, 30 k-points, bands at 30 k-points): 12 s on 4 vCPUs (AMD EPYC).", "r²SCAN+SOC single point with band energies (18 atoms, 30 k-points, with a search for the band edges over many further k-points): 17 s on 16 vCPUs (AMD EPYC).", "Together these used 12 vCPU-minutes."]}}